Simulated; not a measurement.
{"series": "Al(C2H5)3* → Al(C2H5)2* + C2H5* on θ-CuAl₂(001)", "what_changes": "the layer that covers the face", "about": "These values are gathered from the members' own records, and the series may have further members that aren't given here. A pair of members is compared in the methods that have both. The methods disagree on it if two put it in opposite orders, each by more than any stated margin, and it's otherwise too close to tell if one is within that margin. Signs are counted likewise. A percentage is null where the mean size is within the margin. Agreement between methods doesn't show that they're right.", "quantities": [{"quantity": "the top above the free molecule, in eV", "methods_and_checks": ["Plane-wave PAW DFT. rev-vdW-DF2 made the structures and vibrations, from starts that learned potentials proposed, and r²SCAN+rVV10, optB88-vdW and RPBE are single points on those structures. optB88-vdW is close kin to rev-vdW-DF2, so their agreement shows little. RPBE has no dispersion, so it binds large fragments too weakly, to the slab and to each other. A star marks what is adsorbed. Energies are electronic, with no zero-point energy unless they say so. PET-MAD ran with D3 dispersion. A covered cell keeps its whole layer, and no barrier to getting through that is counted. Against 15 barriers of small molecules on Ru, Rh, Ir and NiAl, derived from measurements (three are those of functionals that match molecular beams, one of them RPBE), the mean absolute error was 0.41 eV (46% of the mean size) in rev-vdW-DF2, 0.50 (55%) in r²SCAN+rVV10, 0.35 (39%) in optB88-vdW and 0.16 (18%) in RPBE. On average rev-vdW-DF2 put the 7 from the gas 0.56 eV (77%) too low, the 5 splittings on the surface 0.29 eV (31%) too low and the 3 recombinations 0.28 eV (22%) too high. In rev-vdW-DF2, 29 differences between them of over 0.2 eV (0.87 on average) were 58% off, and 86% had the right sign. So rev-vdW-DF2 missed our pass mark (0.2 eV and 25%, with differences under 50% off and 85% right in sign). RPBE met it. Trends between faces are barely tested. No measured case had a halogen, a precursor or a large ligand, or was on Mo or a silicide. That check is of clean faces. Among spectators only two values were checked, water's binding among O on Ru and CO's barrier to burning among O on Rh (with 0.44 of a layer, against the measured 0.5), and the mean absolute error was 0.18 eV (20% of the mean size) in rev-vdW-DF2, 0.33 (37%) in r²SCAN+rVV10, 0.18 (21%) in optB88-vdW and 0.27 (30%) in RPBE. These are too few for a pass."], "members": [{"member": "none", "rev-vdW-DF2": -1.08, "r²SCAN+rVV10": -1.29, "optB88-vdW": -1.07, "RPBE": 0.25}, {"member": "acac*, 2 in the cell, or 1.1 a nm² (acac is acetylacetonate, C5H7O2)", "note": "Its own record lists doubts.", "rev-vdW-DF2": -1.15, "r²SCAN+rVV10": -1.22, "optB88-vdW": -1.3, "RPBE": 0.25}, {"member": "dmap*, 2 in the cell, or 1.1 a nm² (dmap is 1-dimethylamino-2-propoxide, C5H12NO)", "note": "The saddle's mode hardly changes the reacting Al–C distance, so it's mainly another motion, such as a turn, a slide or an approach to the slab. Its own record lists doubts.", "rev-vdW-DF2": -1.07, "r²SCAN+rVV10": -1.14, "optB88-vdW": -1.2, "RPBE": 0.48}, {"member": "hfac*, 2 in the cell, or 1.1 a nm² (hfac is hexafluoroacetylacetonate, C5HO2F6)", "note": "Its own record lists doubts.", "rev-vdW-DF2": -1.19, "r²SCAN+rVV10": -1.13, "optB88-vdW": -1.41, "RPBE": 0.55}, {"member": "iPr-amd*, 2 in the cell, or 1.1 a nm² (iPr-amd is N,N'-diisopropylacetamidinate, C8H17N2)", "note": "In DFT a rough band between a minimum of the reactants and one of the products showed no saddle above both, so the top is the highest minimum on it. Its own record lists doubts.", "rev-vdW-DF2": -1.06, "r²SCAN+rVV10": -1.08, "optB88-vdW": -1.28, "RPBE": 0.75}, {"member": "Me-amd*, 4 in the cell, or 2.2 a nm² (Me-amd is N,N'-dimethylacetamidinate, C4H9N2)", "note": "Its own record lists doubts. ", "r²SCAN+rVV10": -0.92, "optB88-vdW": -0.82, "RPBE": 2.34}, {"member": "acac*, 4 in the cell, or 2.2 a nm² (acac is acetylacetonate, C5H7O2)", "note": "On the lowest proposed path DFT couldn't converge this step's saddle, so the barrier is only an estimate, which may be too high or too low. Its own record lists doubts. ", "rev-vdW-DF2": -0.31, "r²SCAN+rVV10": -0.47, "optB88-vdW": -0.62}, {"member": "dmap*, 4 in the cell, or 2.2 a nm² (dmap is 1-dimethylamino-2-propoxide, C5H12NO)", "note": "Its own record lists doubts. ", "rev-vdW-DF2": -0.07, "r²SCAN+rVV10": 0.12, "optB88-vdW": -0.37, "RPBE": 1.24}, {"member": "hfac*, 4 in the cell, or 2.2 a nm² (hfac is hexafluoroacetylacetonate, C5HO2F6)", "note": "On the lowest proposed path DFT couldn't converge this step's saddle, so the barrier is only an estimate, which may be too high or too low. Its own record lists doubts. ", "r²SCAN+rVV10": -0.4, "optB88-vdW": -0.56, "RPBE": 0.89}, {"member": "(Cp)*, 6 in the cell, or 3.3 a nm² (Cp is cyclopentadienyl, C5H5)", "note": "On the lowest proposed path DFT found no saddle, and its start relaxed straight to the products. Its own record lists doubts. ", "rev-vdW-DF2": 0.62, "r²SCAN+rVV10": 0.53, "optB88-vdW": 0.31, "RPBE": 2.71}, {"member": "C2H5*, 6 in the cell, or 4.1 a nm²", "note": "Its own record lists doubts. ", "rev-vdW-DF2": -0.44, "r²SCAN+rVV10": -0.35, "optB88-vdW": -0.56, "RPBE": 2.05}, {"member": "C2H5*, 9 in the cell, or 6.2 a nm²", "note": "Its own record lists doubts. ", "rev-vdW-DF2": 1.63, "r²SCAN+rVV10": 1.1, "optB88-vdW": 1.61, "RPBE": 4.82}, {"member": "I*, 9 in the cell, or 6.2 a nm²", "rev-vdW-DF2": 0.55, "r²SCAN+rVV10": 0.39, "optB88-vdW": 0.45, "RPBE": 2.17}, {"member": "Cl*, 12 in the cell, or 8.2 a nm²", "note": "Its own record lists doubts.", "rev-vdW-DF2": -0.18, "r²SCAN+rVV10": 0.03, "optB88-vdW": -0.45, "RPBE": 1.32}, {"member": "Al*, 23 in the cell, or 15.7 a nm²", "note": "On the lowest proposed path DFT found no saddle, and its start relaxed straight to the products. Its own record lists doubts.", "rev-vdW-DF2": -1.11, "r²SCAN+rVV10": -1.31, "optB88-vdW": -1.15, "RPBE": -0.02}, {"member": "Cu*, 32 in the cell, or 21.9 a nm²", "note": "Its own record lists doubts. ", "rev-vdW-DF2": -1.53, "r²SCAN+rVV10": -2.11, "optB88-vdW": -1.56, "RPBE": 0.06}]}]}